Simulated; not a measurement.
{"material": "amorphous SiO₂/largely crystalline HfO₂ with an oxide layer of 50% Dy and 50% La", "family": "dipole layers between amorphous silica and largely crystalline hafnia", "design": {"dopant": "La", "codopant": "Dy", "share": 50}, "added_cations_1e14_per_cm2": {"Dy": 3.63, "La": 3.63}, "method": "Learned potentials made this structure. NEP89 quenched the two films, and PET-MAD relaxed them, and then, with every mass set to 25 u, melted the middle of the stack at 5000 K, held it at 3200 K for 4.5 ps, cooled it to 1400 K in 9 ps and then to 100 K, and relaxed it. r²SCAN in our DFT code at 500 eV (PAW, Γ point, dipole correction) then relaxed it for up to 12 steps, towards 0.12 eV/Å. Atoms tagged 0 stayed where the potentials put them, and those tagged 2 moved as one body. The undoped stacks' and crystalline oxides' values were calculated beforehand in our DFT code, with the same PAW files. A threshold shift is the vacuum step of a blank, which is the same stack with a layer of HfO₂, less this stack's. The learned potential is poor for open 4f shells, so it melted Y in place of Dy, and only the DFT relaxation tells the two apart. There Dy is trivalent, with its 4f electrons held in the core, so their levels are left out of the gap.", "check_against_measurements": "This method missed its check: for six elements, differences between mean shifts were 0.32 V off, where 0.25 was allowed and predicting no change gives 0.44. That supports a large change's direction, and not its size. The other quantities are unchecked. Measured with Dy alone, in other stacks: about −0.25 V from a 1 nm cap, of which an unknown share reached the interface (Van Elshocht et al., Journal of Vacuum Science and Technology B 27, 209, 2009).", "limits": "There is no silicon channel, gate metal or fixed charge, and the layer was put at the interface by hand. The potentials have no explicit long-range electrostatics. PET-MAD's energies favour large dipoles more than r²SCAN's do, so it probably exaggerates differences between layers. The slab's free faces can set its gap. The melt's height is fixed by an assumed volume for each oxide, which the added thickness mostly repeats.", "note": "This is one small glass. Its step scatters from glass to glass by 0.6 to 1.2 V, depending on the layer, so only the mean of many is a prediction. A state's shares are as our DFT code divides it among the atoms, and another division would give other shares.", "caution": "Some of these results are doubtful; see the notes after them.", "zero_of_the_shifts": "The blank only adds HfO₂ to HfO₂, which should shift nothing, yet its vacuum step lies 0.26 ± 0.05 V from that of the stack with no layer, for an unknown cause. So the zero of these shifts is unsure by about that much, and those from the blank were mostly more negative than the measured ones.", "threshold_shift_of_all_cells_V": {"mean": -0.479, "standard_error": 0.073, "cells": 128, "mean_from_the_stack_with_no_layer": -0.215}, "r2SCAN": {"vacuum_step_hafnia_less_silica_eV": -1.926, "slab_gap_eV": 3.668, "highest_filled_state_shares": {"Si": 0.0, "O": 0.94, "Hf": 0.02, "La": 0.02, "Dy": 0.02}, "lowest_empty_state_shares": {"Si": 0.0, "O": 0.46, "Hf": 0.53, "La": 0.01, "Dy": 0.0}, "threshold_shift_V": 0.386, "largest_force_left_eV_per_angstrom": 0.088, "dopants": {"Dy": {"effective_coordination_number": 5.34, "oxygen_bond_angstrom": 2.262, "share_of_its_oxygens_on_Si": 0.52, "share_of_its_oxygens_on_Hf": 0.57}, "La": {"effective_coordination_number": 5.06, "oxygen_bond_angstrom": 2.421, "share_of_its_oxygens_on_Si": 0.48, "share_of_its_oxygens_on_Hf": 0.52}}, "Si_O_Si_bridges": 41, "oxygens_on_one_Si": 14, "O_O_bonds": 0}, "structure_from_the_learned_potentials": {"cell_angstrom": [10.5, 10.5, 30.0], "elements": "Si O Si O O O O Si Si Si O Si Si O O O O O Si O O O Si Si O O Si O O Si Si O Si O O O O O Si O O Si O O O O O Si Si O O O O Si Si O O O O O O Si Si O O O O Si O Si O O O Hf Hf O Hf Hf O Hf Hf O O O O O O O O O Hf Hf Hf O O O O O O O Hf Hf Hf Hf O O O O Hf O O O Hf O O Hf O O O O O Hf O O O O O Hf O O O O Hf O Hf Hf Hf Hf O O O O O Hf O La La O O O O O La O Dy O Dy La O Dy O O Dy O", "tags": "11111001000011011001110101010110000100111000010100101100000111001011101122211121121121111122211112121112121211111212221211212212111211111211122111111111111111111111", "positions_angstrom": [[6.235, 6.395, 9.776], [7.698, 6.568, 15.824], [1.344, 2.561, 10.53], [4.214, 8.306, 14.045], [7.148, 10.386, 9.99], [4.228, 0.771, 6.197], [3.615, 0.023, 8.552], [0.62, 6.894, 10.178], [8.544, 1.323, 6.313], [1.654, 8.799, 6.818], [7.317, 7.693, 6.295], [6.32, 3.353, 6.35], [8.529, 5.046, 13.28], [7.858, 2.848, 9.887], [10.498, 6.438, 8.739], [6.897, 7.597, 10.674], [8.653, 8.972, 15.158], [3.289, 8.769, 6.648], [4.272, 9.977, 7.167], [4.731, 6.897, 9.537], [2.075, 6.904, 14.489], [2.492, 2.229, 15.079], [1.027, 1.058, 6.029], [6.301, 3.135, 9.466], [3.034, 5.487, 8.214], [5.263, 2.457, 10.454], [7.544, 6.204, 6.937], [10.396, 8.197, 10.8], [8.376, 9.32, 8.178], [5.61, 9.031, 13.625], [8.74, 2.953, 11.262], [3.107, 3.1, 7.324], [0.102, 6.146, 7.159], [7.594, 2.522, 5.765], [7.888, 10.376, 5.898], [10.282, 2.612, 10.916], [9.104, 5.886, 6.63], [1.35, 9.315, 8.359], [3.69, 6.831, 14.562], [9.744, 0.086, 10.124], [0.524, 5.748, 11.289], [2.081, 4.222, 7.859], [1.308, 1.248, 7.634], [0.946, 4.78, 6.851], [2.177, 1.953, 5.251], [0.061, 10.245, 12.638], [8.712, 1.345, 7.958], [6.922, 9.185, 11.078], [7.343, 9.203, 6.898], [6.665, 4.953, 6.357], [6.689, 7.841, 13.811], [1.139, 9.95, 5.77], [5.639, 9.461, 12.039], [3.333, 6.095, 9.747], [8.544, 0.18, 9.082], [5.803, 9.532, 7.289], [6.145, 2.661, 7.828], [0.892, 7.412, 6.509], [7.179, 6.339, 8.516], [8.703, 4.512, 11.759], [1.55, 3.584, 9.289], [9.842, 9.559, 11.392], [2.012, 0.276, 8.746], [4.918, 3.121, 5.513], [3.396, 5.154, 11.07], [10.025, 1.533, 5.669], [1.793, 1.007, 10.167], [8.077, 7.538, 14.575], [6.148, 4.773, 10.127], [3.613, 2.255, 6.024], [2.196, 7.237, 9.979], [8.304, 9.35, 12.002], [2.031, 9.652, 22.901], [9.037, 7.98, 24.031], [0.298, 5.544, 22.422], [2.262, 4.721, 18.632], [9.061, 2.585, 21.799], [9.085, 9.147, 17.262], [9.047, 4.554, 22.928], [3.584, 0.243, 19.665], [5.5, 7.958, 20.286], [7.288, 6.736, 24.159], [6.968, 4.862, 13.592], [7.368, 1.114, 21.652], [5.536, 1.588, 23.605], [0.277, 6.882, 20.454], [2.514, 7.525, 18.264], [5.495, 6.972, 18.622], [1.8, 2.057, 19.783], [5.898, 2.033, 19.762], [3.778, 0.253, 23.438], [7.28, 0.252, 23.449], [5.535, 7.989, 24.024], [0.385, 10.066, 17.396], [3.813, 3.636, 21.38], [9.583, 4.204, 14.229], [3.761, 8.92, 20.715], [3.79, 9.175, 24.741], [9.373, 9.612, 19.521], [9.038, 1.584, 23.621], [0.596, 3.834, 18.796], [1.795, 1.092, 16.481], [2.113, 7.794, 20.22], [3.798, 5.547, 22.421], [5.157, 4.4, 17.617], [2.037, 1.588, 23.603], [7.302, 6.224, 20.505], [2.026, 7.082, 22.224], [9.492, 2.952, 15.83], [3.774, 1.136, 21.542], [7.256, 8.935, 20.647], [1.708, 9.833, 19.781], [2.06, 2.665, 21.772], [5.548, 4.561, 22.918], [3.357, 0.749, 17.688], [0.277, 0.25, 23.448], [5.528, 7.081, 22.218], [3.788, 6.734, 24.162], [8.992, 1.914, 19.774], [0.283, 9.17, 24.749], [3.705, 6.3, 20.412], [7.238, 0.306, 19.657], [7.277, 9.173, 24.749], [10.307, 7.462, 16.549], [2.047, 4.558, 22.919], [0.288, 6.73, 24.168], [7.308, 3.653, 21.377], [7.303, 5.545, 22.421], [0.316, 3.774, 21.144], [5.415, 9.956, 19.263], [0.271, 2.094, 17.662], [5.537, 9.653, 22.889], [9.213, 5.862, 17.119], [9.385, 4.978, 18.98], [0.19, 0.679, 19.371], [8.845, 7.659, 20.245], [5.541, 2.623, 21.788], [2.034, 7.984, 24.029], [4.212, 5.527, 13.78], [7.918, 1.775, 15.534], [0.219, 1.143, 21.603], [9.041, 7.077, 22.223], [9.031, 9.648, 22.904], [3.872, 5.89, 18.182], [2.071, 10.076, 15.206], [5.656, 1.39, 16.136], [7.023, 4.179, 19.018], [7.666, 0.021, 17.693], [8.158, 1.973, 12.388], [0.143, 4.471, 16.803], [2.106, 2.771, 11.98], [8.466, 7.479, 18.275], [1.671, 5.029, 12.922], [10.463, 1.45, 14.837], [5.934, 4.966, 15.563], [8.977, 6.631, 13.54], [8.54, 0.476, 13.892], [5.116, 3.728, 12.363], [6.037, 10.339, 14.457], [1.686, 0.973, 13.474], [7.937, 4.174, 16.776], [5.355, 3.018, 14.761], [1.742, 8.214, 16.309], [4.088, 6.578, 16.14]]}, "structure_after_r2SCAN": {"cell_angstrom": [10.5, 10.5, 30.0], "elements": "Si O Si O O O O Si Si Si O Si Si O O O O O Si O O O Si Si O O Si O O Si Si O Si O O O O O Si O O Si O O O O O Si Si O O O O Si Si O O O O O O Si Si O O O O Si O Si O O O Hf Hf O Hf Hf O Hf Hf O O O O O O O O O Hf Hf Hf O O O O O O O Hf Hf Hf Hf O O O O Hf O O O Hf O O Hf O O O O O Hf O O O O O Hf O O O O Hf O Hf Hf Hf Hf O O O O O Hf O La La O O O O O La O Dy O Dy La O Dy O O Dy O", "tags": "11111001000011011001110101010110000100111000010100101100000111001011101122211121121121111122211112121112121211111212221211212212111211111211122111111111111111111111", "positions_angstrom": [[6.186, 6.422, 9.729], [7.542, 6.768, 15.6], [1.33, 2.628, 10.488], [3.944, 8.579, 13.767], [7.111, 10.453, 9.909], [4.228, 0.771, 6.197], [3.615, 0.023, 8.552], [0.59, 6.863, 10.208], [8.544, 1.323, 6.313], [1.654, 8.799, 6.818], [7.317, 7.693, 6.295], [6.32, 3.353, 6.35], [8.389, 5.266, 13.051], [7.924, 2.997, 9.739], [10.498, 6.438, 8.739], [6.838, 7.634, 10.624], [8.376, 9.196, 14.949], [3.289, 8.769, 6.648], [4.272, 9.977, 7.167], [4.699, 6.96, 9.468], [1.883, 7.123, 14.306], [1.891, 2.823, 14.756], [1.027, 1.058, 6.029], [6.328, 3.174, 9.424], [3.034, 5.487, 8.214], [5.35, 2.436, 10.425], [7.544, 6.204, 6.937], [10.295, 8.148, 10.811], [8.376, 9.32, 8.178], [5.388, 9.228, 13.398], [8.719, 3.136, 11.149], [3.107, 3.1, 7.324], [0.102, 6.146, 7.159], [7.594, 2.522, 5.765], [7.888, 10.376, 5.898], [10.291, 2.678, 11.024], [9.104, 5.886, 6.63], [1.35, 9.315, 8.359], [3.501, 7.1, 14.335], [9.717, 0.074, 10.148], [0.551, 5.73, 11.337], [2.081, 4.222, 7.859], [1.308, 1.248, 7.634], [0.946, 4.78, 6.851], [2.177, 1.953, 5.251], [-0.109, 10.206, 12.661], [8.712, 1.345, 7.958], [6.829, 9.231, 10.955], [7.343, 9.203, 6.898], [6.665, 4.953, 6.357], [6.388, 7.985, 13.688], [1.139, 9.95, 5.77], [5.494, 9.562, 11.807], [3.311, 6.145, 9.714], [8.544, 0.18, 9.082], [5.803, 9.532, 7.289], [6.145, 2.661, 7.828], [0.892, 7.412, 6.509], [7.179, 6.339, 8.516], [8.636, 4.718, 11.547], [1.464, 3.616, 9.241], [9.731, 9.507, 11.393], [2.012, 0.276, 8.746], [4.918, 3.121, 5.513], [3.424, 5.171, 10.989], [10.025, 1.533, 5.669], [1.745, 1.052, 10.152], [7.838, 7.757, 14.354], [6.074, 4.795, 10.054], [3.613, 2.255, 6.024], [2.154, 7.256, 9.981], [8.159, 9.395, 11.945], [1.863, 10.104, 22.583], [8.869, 8.433, 23.714], [0.13, 5.996, 22.105], [2.102, 5.209, 18.377], [8.892, 3.03, 21.491], [8.971, 9.497, 16.966], [8.879, 5.007, 22.611], [3.398, 0.722, 19.358], [5.317, 8.45, 19.991], [7.12, 7.188, 23.841], [6.849, 4.983, 13.394], [7.187, 1.548, 21.344], [5.367, 2.041, 23.288], [0.12, 7.324, 20.149], [2.336, 7.999, 17.966], [5.3, 7.549, 18.305], [1.632, 2.509, 19.472], [5.735, 2.47, 19.459], [3.61, 0.705, 23.12], [7.111, 0.704, 23.132], [5.367, 8.441, 23.707], [0.267, 10.442, 17.059], [3.642, 4.094, 21.07], [9.479, 4.461, 14.006], [3.581, 9.407, 20.418], [3.622, 9.627, 24.424], [9.256, 10.0, 19.214], [8.87, 2.037, 23.304], [0.48, 4.255, 18.485], [1.58, 1.523, 16.178], [1.943, 8.264, 19.909], [3.63, 5.999, 22.104], [5.034, 4.888, 17.433], [1.869, 2.041, 23.286], [7.134, 6.648, 20.187], [1.858, 7.534, 21.907], [9.285, 3.208, 15.604], [3.6, 1.6, 21.235], [7.106, 9.378, 20.324], [1.536, 10.293, 19.487], [1.895, 3.123, 21.469], [5.38, 5.013, 22.601], [3.174, 1.244, 17.384], [0.109, 0.703, 23.131], [5.36, 7.533, 21.901], [3.619, 7.186, 23.844], [8.79, 2.332, 19.478], [0.115, 9.623, 24.432], [3.556, 6.783, 20.116], [7.079, 0.731, 19.364], [7.109, 9.626, 24.432], [10.189, 7.839, 16.266], [1.879, 5.011, 22.602], [0.12, 7.182, 23.85], [7.141, 4.086, 21.102], [7.135, 5.997, 22.103], [0.144, 4.204, 20.855], [5.238, 10.442, 18.954], [0.054, 2.466, 17.378], [5.368, 10.106, 22.572], [9.117, 6.209, 16.826], [9.28, 5.395, 18.698], [0.01, 1.096, 19.079], [8.681, 8.067, 19.92], [5.368, 3.07, 21.48], [1.866, 8.436, 23.712], [4.056, 5.746, 13.679], [7.697, 2.075, 15.278], [0.047, 1.568, 21.28], [8.872, 7.53, 21.906], [8.863, 10.1, 22.586], [3.742, 6.37, 17.917], [2.064, 10.545, 14.935], [5.507, 1.533, 15.978], [6.912, 4.55, 18.722], [7.528, 0.382, 17.418], [8.046, 2.202, 12.251], [0.031, 4.825, 16.505], [2.163, 2.871, 11.878], [8.337, 7.853, 17.96], [1.504, 4.978, 13.137], [10.169, 1.58, 14.655], [5.731, 5.209, 15.306], [8.744, 6.872, 13.31], [8.308, 0.674, 13.703], [4.934, 3.787, 12.191], [5.851, 10.544, 14.197], [1.343, 1.204, 13.216], [7.836, 4.437, 16.553], [5.07, 3.23, 14.708], [1.625, 8.624, 15.99], [3.921, 6.988, 15.914]]}, "notes_on_the_results": {"known_limit": "Where our DFT code holds a lanthanide's 4f shell in the core, it uses pslibrary's PAW files with an added f projector. That projector was set by agreement with VASP, so a repeat in VASP isn't wholly independent. "}, "run_times": ["melt and quench of 2 cells with the learned potential PET-MAD, 64 runs (164 atoms): 2,774 to 5,912 s each on 4 vCPUs (AMD EPYC, Intel Xeon).", "r²SCAN relaxation in our DFT code, 128 runs (164 atoms): 111 to 2,070 s each on 16 vCPUs (AMD EPYC, Intel Xeon).", "HSE06 single point in our DFT code, 4 runs (164 atoms): 469 to 1,177 s each on 16 vCPUs (AMD EPYC, Intel Xeon)."]}